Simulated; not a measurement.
{"formula": "Ba3AcSb3", "space_group": "Cc", "property": "relaxed structure and formation energy", "method": {"name": "r²SCAN+rVV10", "program": "dft", "known_error": "On compounds with a large volume per atom in our tests, it missed measured formation enthalpies by 0.06 eV per atom and volumes by 1.7% on average."}, "notes": ["A learned potential took the relaxation's first steps, and DFT finished it. No distortion of lower symmetry was looked for, except any that an order of spins or orbitals brings, so the crystal may be unstable against one.", "The values with spin–orbit coupling rest on a further run, with no atom moved. All the others leave it out.", "The hull is built from a list of measured and predicted phases of these elements, in the same method. Most of those were relaxed by a learned potential and then loosely by DFT, which in a few left the potential's cell as it was.", "A label such as Ba1 counts that element's sites, in the structure's order.", "The formation energy is relative to bcc Ba, fcc Ac and rhombohedral Sb.", "Our list of phases has no other structure of this formula, so none was compared.", "Actinium has no stable isotope, so this crystal is radioactive.", "Without spin–orbit coupling, a narrow gap in r²SCAN+rVV10 of a compound of Sb, Te, Hg or Tl can be too wide as well as too narrow.", "With spin–orbit coupling a gap in r²SCAN+rVV10 is usually too narrow, so it needn't be nearer the real one than the gap without."], "values": {"formation_energy_eV_per_atom": -1.394, "energy_above_hull_meV_per_atom": 0, "cohesive_energy_eV_per_atom": 4.09, "band_gap_eV": 0.98, "gap_is_direct": true, "least_direct_gap_eV": 0.98, "density_g_per_cm3": 6.02, "volume_Å3_per_atom": 39.58, "magnetic_order": "none", "formation_energy_with_spin_orbit_eV_per_atom": -1.396, "band_gap_with_spin_orbit_eV": 0.78, "least_direct_gap_with_spin_orbit_eV": 0.78, "dimensions_of_bonding": 3, "is_polar": true, "nearest_neighbours_Å": {"Ac–Sb": 3.34, "Ba–Sb": 3.43}, "neighbours": {"Ba1 and Ba2": "6 Sb at 3.43 to 3.82 Å, 2 Ba at 3.91 to 3.94 Å and 1 Ac at 4.04 to 4.05 Å", "Ba3": "6 Sb at 3.43 to 3.76 Å, 2 Ba at 3.94 Å and 1 Ac at 4.07 Å", "Ac": "6 Sb at 3.34 to 3.67 Å and 3 Ba (1 at 4.04, 1 at 4.05 and 1 at 4.07 Å)", "Sb1 and Sb2": "2 Ac at 3.34 to 3.62 Å and 6 Ba at 3.46 to 3.81 Å", "Sb3": "6 Ba at 3.43 to 3.82 Å and 2 Ac at 3.66 and 3.67 Å"}, "lowest_mixture_of_other_formulas": [{"formula": "Ba3Sb2", "space_group": "Pnma", "share_of_atoms": 0.714, "formation_energy_eV_per_atom": -1.299, "structure_is_from": "our own calculations"}, {"formula": "AcSb", "space_group": "Fm-3m", "share_of_atoms": 0.286, "formation_energy_eV_per_atom": -1.499, "structure_is_by_analogy": true}], "energy_above_that_mixture_meV_per_atom": -38}, "structure": {"cell": {"a": 10.359, "b": 14.55, "c": 8.982, "beta": 125.05}, "sites": [["Ba", "4a", 0, 0.0034, 0], ["Ba", "4a", 0.1007, 0.2478, 0.2207], ["Ba", "4a", 0.3064, 0.1804, 0.8441], ["Ac", "4a", 0.0659, 0.4274, 0.8555], ["Sb", "4a", 0.2357, 0.3837, 0.6056], ["Sb", "4a", 0.3208, 0.0589, 0.4881], ["Sb", "4a", 0.4213, 0.3084, 0.222]], "relaxed_in": "r²SCAN+rVV10", "before_relaxation": {"source": "a guess, made by putting other elements into another crystal's structure, and relaxing or resizing it with learned potentials", "space_group": "Cc", "cell": {"a": 10.402, "b": 14.613, "c": 9.006, "beta": 125.04}, "sites": [["Ba", "4a", 0, 0.0048, 0], ["Ba", "4a", 0.0987, 0.2483, 0.2225], ["Ba", "4a", 0.3028, 0.18, 0.8447], ["Ac", "4a", 0.0661, 0.4287, 0.8584], ["Sb", "4a", 0.2367, 0.3832, 0.6087], ["Sb", "4a", 0.3196, 0.0591, 0.4889], ["Sb", "4a", 0.4188, 0.3082, 0.2219]]}}, "notes_on_the_results": {"notes": ["The relaxed crystal is itself among the listed phases, one built by analogy with a form of Eu₃DySb₃.", "No moments survive from a start with parallel spins.", "The band gap is direct, at Γ."]}, "run_times": {"relaxation_and_ground_state": ["The learned potential PET-MAD, first guess at the structure, which DFT may not use (14 atoms): 10 s on 4 vCPUs (Intel Xeon).", "r²SCAN+rVV10 single point, 2 runs (14 atoms): 74 s (3×3×3 k-mesh, spin-polarised) and 1.7 min (128 k-points) on 16 vCPUs (Intel Xeon).", "r²SCAN+rVV10 single point (14 atoms, 3×3×3 k-mesh): 2.4 min on 4 vCPUs (Intel Xeon).", "r²SCAN+rVV10 relaxation, 2 runs (14 atoms): 85 s (72 k-points, 2 steps) and 4.3 min (36 k-points, 8 steps) on 16 vCPUs (Intel Xeon).", "r²SCAN+rVV10 single point with band energies, 2 runs (14 atoms, 45 k-points): 41 s (bands at 5 k-points) and 72 s (bands at 68 k-points) on 16 vCPUs (Intel Xeon).", "r²SCAN+rVV10+SOC single point with band energies, 2 runs (14 atoms, 3×3×3 k-mesh): 3.0 min (bands at 9 k-points) and 21 min (with a search for the band edges over many further k-points) on 16 vCPUs (Intel Xeon).", "Together these used 9.3 vCPU-hours."]}}